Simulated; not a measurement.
{"formula": "Sr2CaTe3", "space_group": "P-3m1", "property": "Seebeck coefficient against doping and temperature", "of": {"carriers": "electrons"}, "method": {"name": "Boltzmann equation at a constant relaxation time, on HSE06's bands with spin–orbit coupling, as our own script fitted them to its levels and r²SCAN's", "program": "The DFT code and BoltzTraP2 26.3.1", "known_error": "In our only tests with gaps over 1 eV in r²SCAN, on three oxides and TiCoSb, whose gaps reach 2.2 eV, it fell short of all 14 measured coefficients, typically by a third. Our checks add no k-points between the lines that a note describes, so a value can occasionally be off by several times what they show, above all where many bands cross near an edge, as in a supercell."}, "notes": ["Each mass is that of one parabolic band with as many electrons and the same conductivity or Seebeck coefficient.", "The values without an axis are for grains of all orientations side by side.", "While one sign of carrier conducts, the coefficient depends on how the relaxation time changes with energy, and not on its length. The second set of values has scattering in proportion to the density of states, which in doped crystals missed measurements by more, nearly always falling short, and sometimes had the wrong sign.", "The highest power factor is sought among the dopings of 10¹⁷ to 10²¹ per cm³ that give the coefficient the carriers' own sign, and leave the Fermi level within 0.5 eV of the gap.", "Doping only moves the Fermi level in the static crystal's bands, which is crude at 10²¹ per cm³. Phonon drag and polarons are left out, and whether the crystal can be so doped or so heated isn't calculated.", "The remaining notes are on the crystal's structure and ground state.", "The gap in r²SCAN+rVV10 is typically 20 to 30% too narrow, by our tests.", "With spin–orbit coupling a gap in r²SCAN+rVV10 is usually too narrow, so it needn't be nearer the real one than the gap without."], "values": {"net_doping_per_cm3": [1e+18, 1e+19, 1e+20, 1e+21], "seebeck_coefficient_microvolt_per_K": {"300 K": [-477, -282, -111, -28], "600 K": [-567, -370, -182, -55], "900 K": [-620, -423, -231, -80]}, "seebeck_coefficient_with_scattering_by_density_of_states_microvolt_per_K": {"300 K": [-432, -239, -79, -15], "600 K": [-520, -323, -141, -32], "900 K": [-572, -374, -185, -49]}, "seebeck_coefficient_by_axis_microvolt_per_K": {"a": {"300 K": [-477, -282, -111, -28], "600 K": [-567, -370, -183, -55], "900 K": [-621, -423, -231, -81]}, "c": {"300 K": [-477, -282, -110, -28], "600 K": [-566, -369, -182, -54], "900 K": [-620, -422, -230, -78]}}, "conductivity_over_relaxation_time_1e18_per_ohm_m_s": {"300 K": [0.081, 0.81, 8.0, 70], "600 K": [0.079, 0.79, 7.7, 70], "900 K": [0.076, 0.76, 7.5, 69]}, "conductivity_over_relaxation_time_by_axis_1e18_per_ohm_m_s": {"a": {"300 K": [0.081, 0.81, 7.9, 70], "600 K": [0.078, 0.78, 7.7, 70], "900 K": [0.076, 0.76, 7.5, 69]}, "c": {"300 K": [0.082, 0.82, 8.0, 70], "600 K": [0.08, 0.79, 7.8, 70], "900 K": [0.077, 0.77, 7.6, 69]}}, "undoped_seebeck_coefficient_microvolt_per_K": {"900 K": -326}, "undoped_seebeck_coefficient_with_scattering_by_density_of_states_microvolt_per_K": {"900 K": -188}, "undoped_seebeck_coefficient_by_axis_microvolt_per_K": {"a": {"900 K": -322}, "c": {"900 K": -332}}, "undoped_conductivity_over_relaxation_time_1e18_per_ohm_m_s": {"900 K": 1.9e-05}, "undoped_conductivity_over_relaxation_time_by_axis_1e18_per_ohm_m_s": {"a": {"900 K": 1.9e-05}, "c": {"900 K": 1.9e-05}}, "undoped_carriers_of_each_sign_per_cm3": {"900 K": 160000000000000.0}, "fermi_level_above_the_conduction_band_bottom_eV": {"300 K": [-0.08, -0.02, 0.08, 0.38], "600 K": [-0.21, -0.09, 0.05, 0.38], "900 K": [-0.37, -0.19, 0.01, 0.37]}, "conductivity_mass_in_electron_masses": {"300 K": [0.35, 0.35, 0.35, 0.4], "600 K": [0.36, 0.36, 0.36, 0.4], "900 K": [0.37, 0.37, 0.37, 0.41]}, "seebeck_mass_in_electron_masses": {"300 K": [0.88, 0.88, 0.88, 0.92], "600 K": [0.88, 0.88, 0.89, 0.92], "900 K": [0.89, 0.89, 0.9, 0.92]}, "highest_power_factor_over_relaxation_time_1e10_W_per_m_K2_s": {"300 K": 10, "600 K": 27, "900 K": 49}, "doping_at_that_power_factor_per_cm3": {"300 K": 7e+19, "600 K": 2e+20, "900 K": 4e+20}, "seebeck_coefficient_at_that_power_factor_microvolt_per_K": {"300 K": -133, "600 K": -132, "900 K": -136}, "gap_of_these_bands_eV": 2.07}, "structure": {"cell": {"a": 4.637, "c": 11.369}, "sites": [["Sr", "2d", "1/3", "2/3", 0.3283], ["Ca", "1a", 0, 0, 0], ["Te", "1b", 0, 0, 0.5], ["Te", "2d", "1/3", "2/3", 0.8442]], "relaxed_in": "r²SCAN+rVV10", "starting_structure": "a calculated one from the Open Quantum Materials Database"}, "ground_state": {"method": "r²SCAN+rVV10", "program": "dft", "energy_above_hull_meV_per_atom": 6, "magnetic_order": "none"}, "notes_on_the_results": {"notes": ["The bands are r²SCAN's, corrected by a fit to HSE06's own levels at 37 k-points. Near the edges the fit misses a point that is left out of it by about 2 meV, on average.", "The bands have a gap of 2.07 eV, against a gap of 1.77 eV in r²SCAN with spin–orbit coupling.", "Within 0.3 eV of their bottom, the conduction bands have minima at M (3 valleys). Valleys with a barrier of under 15 meV between them count as one. Where two bands cross, the interpolation can make the crossing look like a valley.", "The sums count the calculated bands' states within 1.2 eV of the band edges, with BoltzTraP2's limit on the Fermi function's argument (fd._FD_XMAX) set to 60. For the second set, our script finds the mean squared velocity at each energy in bins of 0.005 meV, on up to eight randomly shifted k-meshes.", "BoltzTraP2 interpolated the bands from 481 k-points that symmetry leaves distinct, and misses further points near the edges by about 1 meV. The crystal's lattice planes lie up to 11.4 Å apart, so each k-point near a band edge was put on a line of 12 across the zone, at right angles to those planes. As a check, the sums were repeated with lines of half as many, and with a Fourier series that is smoother from one line to the next, each time with other random shifts. That changes the given tables of Seebeck coefficients and conductivities by 3% or less, with a coefficient's size taken as at least 86 μV/K and at most 500.", "The undoped values hang on the gap, and the coefficient above all on the assumption that electrons and holes have the same relaxation time. At 900 K they hold only for a perfect crystal, since a real one's defects can outnumber so few carriers. At 300 and 600 K so few carriers cross the gap that they aren't given."]}, "run_times": {"this_property": ["r²SCAN single point, 2 runs (6 atoms): 6 s (50 k-points) and 8 s (243 k-points) on 4 vCPUs (AMD EPYC).", "r²SCAN single point with band energies, 2 runs (6 atoms, 50 k-points): 7 s (bands at 20 k-points) and 9 s (bands at 52 k-points) on 4 vCPUs (AMD EPYC).", "r²SCAN+SOC single point with band energies, 3 runs (6 atoms, 50 k-points): from 11 s (bands at 31 k-points) to 32 s (bands at 102 k-points) on 16 vCPUs, summing to 54 s.", "r²SCAN+SOC single point with band energies, 2 runs (6 atoms, 50 k-points): 16 s (bands at 3 k-points) and 21 s (bands at 7 k-points) on 4 vCPUs (Intel Xeon).", "Gaussian-process model of a hybrid's correction to the bands, 3 runs: 1 to 2 s each on 4 vCPUs (AMD EPYC), summing to 4 s.", "HSE06+SOC single point with band energies, 2 runs (6 atoms, 36 k-points, light settings): 60 s (bands at 12 k-points) and 3.1 min (bands at 18 k-points) on 16 vCPUs.", "r²SCAN+SOC single point with band energies, 2 runs (6 atoms, 50 k-points, bands at 139 k-points): 68 to 75 s each on 16 vCPUs (Intel Xeon).", "BoltzTraP2, band interpolation and Boltzmann transport, 3 runs (6 atoms, 7 bands): from 9 s (394 irreducible k-points) to 12 s (481 irreducible k-points) on 4 vCPUs (AMD EPYC), summing to 30 s.", "BoltzTraP2, band interpolation and search for valleys (6 atoms, 7 bands, 209 irreducible k-points): 4 s on 4 vCPUs (AMD EPYC).", "Together these used 2.1 vCPU-hours."]}}